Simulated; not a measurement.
{"formula": "MgCr2O4", "space_group": "Fd-3m", "property": "lattice thermal conductivity", "of": {"temperature_K": 600}, "method": {"name": "the phonons' Boltzmann equation with three-phonon, four-phonon and isotope scattering but none by spins, and wave-like tunnelling between branches, on forces from r²SCAN+U", "program": "The DFT code, phono3py 4.13 and FourPhonon 1.3, with our own scripts for the force constants", "known_error": "In our test of r²SCAN near 300 K on 44 crystals that are bonded in three dimensions, it lay typically 13% above single crystals' measured values and 50% above polycrystals', and one in ten was off by a factor of 2. None of those was a metal or a magnet, or held hydrogen."}, "notes": ["The crystal is taken as perfectly ordered, and any mixing of its elements on one kind of site, as in a solid solution, would usually lower the conductivity, and greatly if their masses differ widely.", "The conductivity is a mean over directions, for the perfect lattice as it is at 0 K, whether or not that survives to this temperature.", "The force constants were fitted to the forces in 22 randomly displaced supercells, with Born charges found by perturbation theory with PBEsol+U, on the crystal as relaxed in that, with a U of 2.8 eV on Cr.", "The strongest bonds set the cubic forces' share, which says little of a loosely held atom.", "The carriers' medians are weighted by the heat that each mode carries, and that of the free path needn't be the product of the other two. These medians follow whichever modes still carry the heat, so more scattering can raise them.", "Branches are counted from the lowest at each wavevector.", "The phonons' mesh has 729 wavevectors, and a listed mode's share of the heat is that of all its equivalent wavevectors together. The modes nearest Γ also stand for the longer waves that the mesh misses, so their shares, and those of the lowest frequencies, depend on the mesh.", "Tunnelling between branches is in the conductivity, and is left out of the shares of the heat and of the medians.", "The grains' walls are taken to scatter every phonon.", "The heat capacity and the diffusivity too are the vibrations' alone.", "Wavevectors q are in the reciprocal axes of the conventional cell.", "The remaining notes are on the crystal's structure and ground state.", "In our tests on oxides, the gap in r²SCAN with a U missed measured ones by 0.5 eV on average, and was about as often too wide as too narrow.", "r²SCAN+U can choose the wrong magnetic order, or give one to a crystal that really has none."], "caution": "The crystal's structure or ground state is in some doubt; see the notes after the results.", "values": {"conductivity_W_per_m_K": 24, "isotopically_pure_conductivity_W_per_m_K": 24, "conductivity_in_100_nm_grains_W_per_m_K": 13, "frequency_below_which_heat_is_carried_in_100_nm_grains_cm-1": {"50%": 128, "90%": 312}, "percent_of_heat_by_the_lowest_three_branches_in_100_nm_grains": 73, "lattice_thermal_diffusivity_mm2_per_s": 6.6, "isochoric_heat_capacity_MJ_per_m3_K": 3.63, "heat_carriers": {"median_free_path_nm": 87, "median_speed_km_per_s": 4.4, "median_lifetime_ps": 16, "percent_of_heat_capacity_that_carries_half_the_heat": 0.81}, "frequency_below_which_heat_is_carried_cm-1": {"50%": 92, "90%": 233}, "percent_of_heat_by_frequency_cm-1": {"0 to 50": 17, "50 to 100": 34, "100 to 150": 25, "150 to 200": 10, "200 to 250": 5, "250 to 300": 3, "300 to 350": 2, "over 350": 4}, "percent_of_heat_by_branch": {"1": 24, "2": 36, "3": 25, "4": 1, "5": 2, "6": 2, "7 to 42": 10}, "modes_that_carry_the_most_heat": [{"branch": 3, "at": "q = (1/9, 1/9, 1/9)", "equivalent_wavevectors": 8, "frequency_cm-1": 65, "speed_km_per_s": 8.4, "lifetime_ps": 52, "percent_of_heat": 8.9}, {"branch": 2, "at": "q = (1/9, 1/9, 1/9)", "equivalent_wavevectors": 8, "frequency_cm-1": 30, "speed_km_per_s": 3.9, "lifetime_ps": 110, "percent_of_heat": 4.1}, {"branch": 1, "at": "q = (1/9, 1/9, 1/9)", "equivalent_wavevectors": 8, "frequency_cm-1": 30, "speed_km_per_s": 3.9, "lifetime_ps": 110, "percent_of_heat": 4.1}, {"branch": 2, "at": "q = (1/3, 1/9, 1/9)", "equivalent_wavevectors": 24, "frequency_cm-1": 65, "speed_km_per_s": 4.4, "lifetime_ps": 40, "percent_of_heat": 4.0}, {"branch": 1, "at": "q = (2/9, 0, 0)", "equivalent_wavevectors": 6, "frequency_cm-1": 41, "speed_km_per_s": 4.6, "lifetime_ps": 110, "percent_of_heat": 4.0}, {"branch": 2, "at": "q = (2/9, 0, 0)", "equivalent_wavevectors": 6, "frequency_cm-1": 41, "speed_km_per_s": 4.6, "lifetime_ps": 110, "percent_of_heat": 4.0}, {"branch": 2, "at": "q = (2/9, 2/9, 0)", "equivalent_wavevectors": 12, "frequency_cm-1": 59, "speed_km_per_s": 4.7, "lifetime_ps": 61, "percent_of_heat": 3.8}, {"branch": 3, "at": "q = (1/3, 1/9, 1/9)", "equivalent_wavevectors": 24, "frequency_cm-1": 117, "speed_km_per_s": 7.7, "lifetime_ps": 12, "percent_of_heat": 3.5}], "heat_capacity_weighted_anharmonic_linewidth_percent_of_frequency": 1.1, "cubic_forces_at_classical_thermal_displacements_percent_of_harmonic": 20, "four_phonon_percent_of_heat_carrying_phonons_scattering": 8, "tunnelling_percent_of_conductivity": 3}, "structure": {"origin_choice": 2, "cell": {"a": 8.346}, "sites": [["Mg", "8a", 0.125, 0.125, 0.125], ["Cr", "16d", 0.5, 0.5, 0.5], ["O", "32e", 0.261, 0.261, 0.261]], "relaxed_in": "r²SCAN+U (U = 1 eV on Cr)", "starting_structure": "a measured one from the Crystallography Open Database"}, "ground_state": {"method": "r²SCAN+U", "program": "dft", "energy_above_hull_meV_per_atom": 0, "magnetic_order": "antiferromagnetic"}, "notes_on_the_results": {"notes": ["The forces are those of the antiferromagnetic state that was calculated, at 0 K. Its spins then have less symmetry than the crystal, so the fit averages the force constants over their domains, and misses the harmonic forces by 5.0%. Heat that the spins carry is left out, and so is their scattering of phonons. That scattering would lower the lattice's part, above all where the spins are disordered. In our test at 300 K, MnF₂, MnO and MnTe, and NiO and Fe₂O₃ with a U, came out at 0.7 to 1.4 times their measured conductivities, but Cr₂O₃ at 3.4 times.", "The conductivity would be 8% higher without four-phonon scattering, and unchanged in the relaxation-time approximation.", "Our own correction for the longest sound waves, which phono3py's mesh samples poorly, gives 14% of the conductivity.", "Tunnelling isn't calculated again for the mean values without four-phonon scattering, with one isotope of each element and in grains, but is held at 0.78 W/(m K).", "By the fitted force constants, the lowest optical mode at Γ is 207 cm⁻¹, with 79% of its kinetic energy on Cr and 21% on O; and the lowest mode of the waves that double the cell, at L, is 117 cm⁻¹, moving the atoms mostly across the wavevector, with 60% of its kinetic energy on Cr and 33% on O.", "A separate calculation of its harmonic spectrum, by frozen waves, found no imaginary mode at its own wavevectors.", "The remaining notes are on the crystal's structure and ground state.", "In its magnetic order, a distortion strains the crystal by up to 0.3% and shifts atoms by up to 0.01 Å, which is averaged out in the structure that is given."]}, "run_times": {"this_property": ["Drawing of randomly displaced supercells: 2 s on 4 vCPUs (AMD EPYC).", "r²SCAN+U single point, 26 runs (spin-polarised): from 17 s (84 atoms, 4 k-points) to 2.5 min (140 atoms, 6 k-points) on 16 vCPUs (AMD EPYC), summing to 21 min.", "PBEsol+U single point (28 atoms, 36 k-points, spin-polarised): 15 s on 4 vCPUs (Intel Xeon 6975P-C).", "PBEsol+U single point (28 atoms, 150 k-points, spin-polarised): 3 s on one H100 GPU.", "PBEsol+U relaxation (28 atoms, 36 k-points, spin-polarised, 5 steps): 27 s on 4 vCPUs (Intel Xeon 6975P-C).", "PBEsol+U single point with band energies, 3 runs (28 atoms, 150 k-points, spin-polarised): from 42 s (bands at 34 k-points) to 3.3 min (bands at 65 k-points) on 4 vCPUs, summing to 5.0 min.", "PBEsol+U DFPT permittivity and Born charges with their ground state (28 atoms, 64 k-points, spin-polarised): 11 min on 16 vCPUs (Intel Xeon).", "phono3py and FourPhonon, phonon Boltzmann transport with three-phonon scattering and randomly sampled four-phonon processes, after a fit of force constants to given forces (14 atoms, 729 three-phonon q-points): 79 s on 16 vCPUs (AMD EPYC).", "Together these used 9.2 vCPU-hours and 3 s of an H100."]}}